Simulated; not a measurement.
{"series": "The Σ7 (111) twist boundary in fcc crystals", "what_changes": "the crystal", "about": "These values are gathered from the members' own records, and the series may have further members that aren't given here. A pair of members is compared in the methods that have both. The methods disagree on it if two put it in opposite orders, each by more than any stated margin, and it's otherwise too close to tell if one is within that margin. Signs are counted likewise. A percentage is null where the mean size is within the margin. Agreement between methods doesn't show that they're right.", "quantities": [{"quantity": "the boundary's energy, in J/m²", "methods_and_checks": [{"for": ["Ag", "Al", "Au", "Cu", "Ir", "Rh"], "about": "DFT at 0 K in the DFT code, on the lowest form that a search with potentials found, but for any that was set aside. r²SCAN relaxed it, and PBEsol and RPBE are single points, scaled to their own bulk volumes. The parted faces keep the boundary's repeat, with no larger reconstruction, and may keep part of the boundary. This sort missed its lab check, of clean boundaries in metals. The median of three of our higher-energy boundaries stood for a polycrystal. The energies were measured hot, and ours are at 0 K. Works of separation are unchecked."}, {"for": ["Ni", "Pd", "Pt"], "about": "DFT at 0 K in the DFT code, on the lowest form that a search with potentials found, but for any that was set aside. The parted faces keep the boundary's repeat, with no larger reconstruction, and may keep part of the boundary. This sort missed its lab check, of clean boundaries in metals. The median of three of our higher-energy boundaries stood for a polycrystal. The energies were measured hot, and ours are at 0 K. Works of separation are unchecked."}], "members": [{"member": "Ag", "r²SCAN": 0.211, "PBEsol": 0.256, "RPBE": 0.172}, {"member": "Al", "r²SCAN": 0.322, "PBEsol": 0.252, "RPBE": 0.227}, {"member": "Au", "r²SCAN": 0.157, "PBEsol": 0.213, "RPBE": 0.137}, {"member": "Cu", "r²SCAN": 0.41, "PBEsol": 0.423, "RPBE": 0.334}, {"member": "Ir", "r²SCAN": 0.9, "PBEsol": 0.942, "RPBE": 0.813}, {"member": "Ni"}, {"member": "Pd"}, {"member": "Pt"}, {"member": "Rh", "r²SCAN": 0.679, "PBEsol": 0.741, "RPBE": 0.608}]}, {"quantity": "the work of separation, in J/m²", "methods_and_checks": [{"for": ["Ag", "Al", "Au", "Cu", "Ir", "Rh"], "about": "DFT at 0 K in the DFT code, on the lowest form that a search with potentials found, but for any that was set aside. r²SCAN relaxed it, and PBEsol and RPBE are single points, scaled to their own bulk volumes. The parted faces keep the boundary's repeat, with no larger reconstruction, and may keep part of the boundary. This sort missed its lab check, of clean boundaries in metals. The median of three of our higher-energy boundaries stood for a polycrystal. The energies were measured hot, and ours are at 0 K. Works of separation are unchecked."}, {"for": ["Ni", "Pd", "Pt"], "about": "DFT at 0 K in the DFT code, on the lowest form that a search with potentials found, but for any that was set aside. The parted faces keep the boundary's repeat, with no larger reconstruction, and may keep part of the boundary. This sort missed its lab check, of clean boundaries in metals. The median of three of our higher-energy boundaries stood for a polycrystal. The energies were measured hot, and ours are at 0 K. Works of separation are unchecked."}], "members": [{"member": "Ag", "r²SCAN": 1.63, "PBEsol": 1.78, "RPBE": 0.94}, {"member": "Al", "r²SCAN": 1.53, "PBEsol": 1.68, "RPBE": 1.26}, {"member": "Au", "r²SCAN": 1.62, "PBEsol": 1.8, "RPBE": 0.93}, {"member": "Cu", "r²SCAN": 2.72, "PBEsol": 2.86, "RPBE": 1.9}, {"member": "Ir", "r²SCAN": 4.19, "PBEsol": 4.46, "RPBE": 3.4}, {"member": "Ni"}, {"member": "Pd"}, {"member": "Pt"}, {"member": "Rh", "r²SCAN": 3.86, "PBEsol": 4.18, "RPBE": 3.06}]}, {"quantity": "the excess volume, in Å³/Å²", "methods_and_checks": [{"for": ["Ag", "Al", "Au", "Cu", "Ir", "Rh"], "about": "DFT at 0 K in the DFT code, on the lowest form that a search with potentials found, but for any that was set aside. r²SCAN relaxed it, and PBEsol and RPBE are single points, scaled to their own bulk volumes. The parted faces keep the boundary's repeat, with no larger reconstruction, and may keep part of the boundary. This sort missed its lab check, of clean boundaries in metals. The median of three of our higher-energy boundaries stood for a polycrystal. The energies were measured hot, and ours are at 0 K. Works of separation are unchecked."}, {"for": ["Ni", "Pd", "Pt"], "about": "DFT at 0 K in the DFT code, on the lowest form that a search with potentials found, but for any that was set aside. The parted faces keep the boundary's repeat, with no larger reconstruction, and may keep part of the boundary. This sort missed its lab check, of clean boundaries in metals. The median of three of our higher-energy boundaries stood for a polycrystal. The energies were measured hot, and ours are at 0 K. Works of separation are unchecked."}], "members": [{"member": "Ag", "r²SCAN": 0.15}, {"member": "Al", "r²SCAN": 0.17}, {"member": "Au", "r²SCAN": 0.18}, {"member": "Cu", "r²SCAN": 0.11}, {"member": "Ir", "r²SCAN": 0.14}, {"member": "Ni"}, {"member": "Pd"}, {"member": "Pt"}, {"member": "Rh", "r²SCAN": 0.1}]}]}